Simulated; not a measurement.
{"formula": "LiY2AgS4", "space_group": "P2/m", "property": "relaxed structure and formation energy", "method": {"name": "r²SCAN", "program": "dft", "known_error": "On compounds other than oxides and halides in our tests, it missed measured formation enthalpies by 0.06 eV per atom and volumes by 1.6% on average. Its competing phases and elements may have used any of our builds. Put on one zero, their energies agreed within 0.13 meV per atom in nine of ten, but about one magnetic run in fifty ended in another state."}, "notes": ["A learned potential took the relaxation's first steps, and DFT finished it. No distortion of lower symmetry was looked for, except any that an order of spins or orbitals brings, so the crystal may be unstable against one.", "The hull is built from a list of measured and predicted phases of these elements, in the same method. Most of those were relaxed by a learned potential and then loosely by DFT, which in a few left the potential's cell as it was.", "In our tests the cohesive energies of 22 transition metals missed by 0.4 eV per atom on average, and a compound carries its elements' errors in proportion.", "A label such as Y1 counts that element's sites, in the structure's order.", "The formation energy is relative to bcc Li, fcc Ag, hcp Y (ferromagnetic in r²SCAN, unlike the real metal; the moments lower that metal by about 40 meV per Y atom) and orthorhombic S₈.", "Our list of phases has no other structure of this formula, so none was compared.", "r²SCAN puts Cu's and Ag's filled d levels too high, so such a compound's gap is typically 0.6 to 1.1 eV too narrow, and can close."], "values": {"formation_energy_eV_per_atom": -1.824, "energy_above_hull_meV_per_atom": 20, "cohesive_energy_eV_per_atom": 4.89, "band_gap_eV": 2.02, "gap_is_direct": false, "least_direct_gap_eV": 2.44, "density_g_per_cm3": 4.15, "volume_Å3_per_atom": 21.05, "magnetic_order": "none", "dimensions_of_bonding": 3, "is_polar": false, "nearest_neighbours_Å": {"Y–S": 2.72, "Li–S": 2.77, "Ag–S": 2.79}, "neighbours": {"Li": "6 S at 2.77 Å [LiS₆ octahedron]", "Ag": "6 S (4 at 2.79 and 2 at 2.80 Å) [AgS₆ octahedron]", "Y1": "6 S (2 at 2.72 and 4 at 2.73 Å) [YS₆ octahedron]", "Y2": "6 S (4 at 2.75 and 2 at 2.76 Å) [YS₆ octahedron]", "S1": "3 Y (2 at 2.73 and 1 at 2.76 Å), 1 Li at 2.77 Å and 2 Ag at 2.79 Å", "S2": "3 Y (1 at 2.72 and 2 at 2.75 Å), 2 Li at 2.77 Å and 1 Ag at 2.80 Å"}, "shortest_distances_of_other_pairs_Å": {"Li–Y": 3.85, "Ag–Y": 3.85, "Li–Ag": 3.96, "Y–Y": 3.96, "Li–Li": 3.96, "Ag–Ag": 3.96}, "lowest_mixture_of_other_formulas": [{"formula": "YAgS2", "space_group": "Pnma", "share_of_atoms": 0.5, "formation_energy_eV_per_atom": -1.566, "structure_is_by_analogy": true}, {"formula": "LiYS2", "space_group": "R-3m", "share_of_atoms": 0.5, "formation_energy_eV_per_atom": -2.123, "structure_is_from": "the Materials Project"}], "energy_above_that_mixture_meV_per_atom": 20}, "structure": {"cell": {"a": 6.616, "b": 3.959, "c": 6.854, "beta": 110.28}, "sites": [["Li", "1a", 0, 0, 0], ["Ag", "1f", 0, 0.5, 0.5], ["Y", "1e", 0.5, 0.5, 0], ["Y", "1g", 0.5, 0, 0.5], ["S", "2m", 0.2562, 0, 0.7552], ["S", "2n", 0.2559, 0.5, 0.2483]], "relaxed_in": "r²SCAN", "before_relaxation": {"source": "a calculated one from the Alexandria database", "space_group": "P2/m", "cell": {"a": 6.623, "b": 3.974, "c": 6.872, "beta": 110.25}, "sites": [["Li", "1a", 0, 0, 0], ["Ag", "1f", 0, 0.5, 0.5], ["Y", "1e", 0.5, 0.5, 0], ["Y", "1g", 0.5, 0, 0.5], ["S", "2m", 0.2558, 0, 0.756], ["S", "2n", 0.2552, 0.5, 0.248]]}}, "notes_on_the_results": {"notes": ["Through its 6 S, Li shares edges with 2 Li, 4 Ag and 6 Y, and corners with 6 Y. Through its 6 S, Ag shares edges with 4 Li, 2 Ag and 6 Y, and corners with 6 Y. Through its 6 S, Y1 shares edges with 4 Li, 2 Ag and 6 Y, and corners with 6 Ag. Through its 6 S, Y2 shares edges with 2 Li, 4 Ag and 6 Y, and corners with 6 Li.", "No moments survive from a start with parallel spins.", "The band gap is indirect, from the zone-boundary point k = (0, 0, 0.5) to Γ. The least direct gap lies at a point near k = (0.07, 0, −0.27). Here k is in the reciprocal axes of the conventional cell."]}, "run_times": {"relaxation_and_ground_state": ["The learned potential PET-MAD, first guess at the structure, which DFT may not use (8 atoms): 9 s on 4 vCPUs (AMD EPYC).", "r²SCAN single point, 2 runs (8 atoms): 8 s (240 k-points) and 9 s (54 k-points, spin-polarised) on 4 vCPUs (AMD EPYC).", "r²SCAN relaxation (8 atoms, 54 k-points, 5 steps): 15 s on 4 vCPUs (Intel Xeon).", "r²SCAN single point with band energies, 2 runs (8 atoms, 54 k-points): 5 s (bands at 49 k-points) and 7 s (bands at 122 k-points) on 4 vCPUs.", "Together these used 3.5 vCPU-minutes."]}}